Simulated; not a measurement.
{"formula": "In3O3N", "space_group": "Ima2", "property": "electric field gradients and quadrupole couplings", "method": {"name": "r²SCAN", "program": "dft", "known_error": "In our tests on 74 crystals, 83 quadrupole couplings of various elements lay typically 10% from the measured ones, and within 25% four times in five, though small ones can be far off."}, "notes": ["The gradients are for atoms at rest. Vzz is the tensor's principal value of largest size. A coupling is the size of eQVzz/h, for the isotope's tabulated quadrupole moment Q (Stone, IAEA, INDC(NDS)-0833, 2021). A site's number counts its element's sites in the structure's order.", "Spin–orbit coupling is left out, which can move the gradients at and beside In. In our tests it moved some heavy elements' by next to nothing, and Bi's in Bi₂Se₃ by over half."], "caution": "Some of these results are doubtful; see the notes after them.", "structure": {"cell": {"a": 6.48, "b": 9.129, "c": 6.505}, "sites": [["In", "4a", 0, 0, 0], ["In", "4b", 0.25, 0.1161, 0.4782], ["In", "4b", 0.25, 0.7467, 0.7425], ["O", "4b", 0.25, 0.5125, 0.2551], ["O", "8c", 0.0137, 0.7458, 0.489], ["N", "4b", 0.25, 0.5135, 0.7159]], "relaxed_in": "r²SCAN", "starting_structure": "a calculated one from the Materials Project"}, "values": {"sites": {"In1": {"Vzz_1e21_V_per_m2": 10.0, "asymmetry": 0.85, "Vzz_axis": "towards a neighbouring O", "isotope": "115In", "quadrupole_coupling_size_MHz": 187, "highest_NQR_line_MHz": 29.3}, "In2": {"Vzz_1e21_V_per_m2": -12.3, "asymmetry": 0.17, "Vzz_axis": "towards a neighbouring N", "isotope": "115In", "quadrupole_coupling_size_MHz": 229, "highest_NQR_line_MHz": 38.1}, "In3": {"Vzz_1e21_V_per_m2": -11.6, "asymmetry": 0.04, "Vzz_axis": "along its bonds to N and O", "isotope": "115In", "quadrupole_coupling_size_MHz": 216, "highest_NQR_line_MHz": 36.0}, "O1": {"Vzz_1e21_V_per_m2": 4.47, "asymmetry": 0.0, "isotope": "17O", "quadrupole_coupling_size_MHz": 2.76, "highest_NQR_line_MHz": 0.829}, "O2": {"Vzz_1e21_V_per_m2": 5.21, "asymmetry": 0.35, "isotope": "17O", "quadrupole_coupling_size_MHz": 3.23, "highest_NQR_line_MHz": 0.946}, "N": {"Vzz_1e21_V_per_m2": 3.52, "asymmetry": 0.47, "isotope": "14N", "quadrupole_coupling_size_MHz": 1.74, "highest_NQR_line_MHz": 1.51}}}, "ground_state": {"method": "r²SCAN", "program": "dft", "energy_above_hull_meV_per_atom": 63, "magnetic_order": "none"}, "notes_on_the_results": {"notes": ["By Löwdin's projections, In1's p orbital along the axis of Vzz holds 0.38 electrons, and the two across it 0.42 each on average; In2's p orbital along the axis of Vzz holds 0.42 electrons, and the two across it 0.36 each on average; In3's p orbital along the axis of Vzz holds 0.43 electrons, and the two across it 0.39 each on average. These counts move charge from anions to cations, so they compare only between sites with like neighbours, and to about 0.03 electron. In our tests an imbalance of under 0.2 electron followed the gradient poorly.", "At O1, O2 and N, a coarser mesh of k-points may change the gradient by up to a quarter, or by 0.04 × 10²¹ V/m² where it is small.", "Where the asymmetry is near 1, Vzz's sign and axis say little.", "The remaining notes are on the crystal's structure and ground state.", "Another structure of this formula, one from the Materials Project in space group R-3m, lies 22 meV per atom below the crystal.", "The ground state's bands, in r²SCAN, touch or overlap only slightly, and that functional can close a real gap."]}, "run_times": {"this_property": ["r²SCAN single point with electric field gradients, 2 runs (14 atoms): 11 s (8×8×8 k-mesh) and 16 s (10×10×10 k-mesh) on 16 vCPUs (AMD EPYC).", "r²SCAN single point (14 atoms, 8×8×8 k-mesh): 16 s on 16 vCPUs (AMD EPYC).", "Together these used 11 vCPU-minutes."]}}